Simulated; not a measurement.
{"formula": "EuB6", "space_group": "Pm-3m", "property": "the elastic constants, and the bulk, shear and Young's moduli", "method": {"name": "small strains, starting from the crystal as relaxed in r²SCAN+D4", "program": "our DFT code", "run_in": "r²SCAN+D4", "as_run": ["Our DFT code strained the relaxed crystal, in r²SCAN+D4."], "in_general": "The cell is strained slightly along each independent direction, its atoms are relaxed, and the elastic constants are read from the stresses, in the ground state's own method and magnetic order. The moduli are Hill's means for a dense polycrystal at 0 K. They say how a perfect crystal gives at first, and nothing of when it yields or breaks. Our DFT code, VASP or ABINIT gives the forces and stresses, and our own scripts fit the constants to them. Outside our DFT code they also relax the atoms, and they correct VASP's stress for its cutoff."}, "notes": ["Our DFT code strained the relaxed crystal, in r²SCAN+D4."], "structure": {"cell": {"a": 4.14}, "sites": [["Eu", "1a", 0, 0, 0], ["B", "6f", 0.2014, 0.5, 0.5]], "relaxed_in": "r²SCAN+D4", "starting_structure": "a measured one from the Crystallography Open Database"}, "values": {"bulk_modulus_in_GPa": 160, "shear_modulus_in_GPa": 118, "Young's_modulus_in_GPa": 285}, "notes_on_the_results": {"notes": ["Elastic constants in GPa (atoms relaxed under strains of about 2%): C₁₁ = 463, C₁₂ = 9.1, C₄₄ = 74.0.", "A polycrystal, by Hill's mean: bulk modulus 160 GPa, shear modulus 118 GPa, Young's modulus 285 GPa, Poisson's ratio 0.20.", "A scan of these strained cells with the program dftd4 found no sharp step in D4."]}, "run_times": {"this_calculation": ["Our DFT code, r²SCAN+D4 relaxation in a fixed cell for the elastic constants, 3 runs (7 atoms, 16×16×16 k-mesh, spin-polarised): from 17 s (3 steps) to 2.6 min (5 steps) on 16 vCPUs, summing to 4.0 min.", "dftd4, D4 dispersion coefficients under strain (7 atoms): 1 s on 4 vCPUs (AMD EPYC).", "Together these used 63 vCPU-minutes."]}}